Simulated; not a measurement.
{"formula": "PtHg2", "space_group": "P4/mmm", "property": "relaxed structure and ground state", "method": {"name": "OFR2", "program": "VASP 6.6.1", "in_general": "The crystal is relaxed with density functional theory in VASP, a plane-wave PAW code, using OFR2, a meta-GGA functional that takes the density's Laplacian in place of the orbitals' kinetic energy, with spin. DFT starts from a learned potential's guess (PET-MAD or PET-OMat) where that lies near the starting structure, and from the starting structure too where the guess goes far. A few collinear magnetic orders are tried wherever a moment survives, and the relaxation keeps the starting symmetry unless such an order lowers it. All this is at 0 K, for perfectly ordered crystals, without zero-point energy, spin–orbit coupling, a Hubbard U or long-range dispersion forces. VASP gives the energies, forces and stresses, and our own optimiser moves the atoms and the cell, with the stress corrected for the finite cutoff. In our tests 14 of 17 magnets with up to four atoms gave a result, for 4 to 38 core-hours each, and most larger ones hadn't after three hours on 16 CPUs. Its stress missed its energy's slope by enough to move the volumes of elemental H, Mn and Fe by 4 to 5%, and its forces on Zr were noisy by up to 0.08 eV/Å. Two elements that it doesn't take here converged in it to energies that seem too low by over 0.1 eV per atom, and a compound could do the same.", "caveats": ["In our tests this functional took one or more elements, which it isn't run on, to energies that seem too low by over 0.1 eV per atom. A compound could do the same."]}, "values": {"volume_Å3_per_atom": 21.91, "density_g_per_cm3": 15.07, "formation_energy_eV_per_atom": -0.106, "band_gap_eV": 0.0, "magnetic_order": "none"}, "structure": {"cell": {"a": 4.734, "c": 2.933}, "sites": [["Pt", "1a", 0, 0, 0], ["Hg", "2e", 0, 0.5, 0.5]], "relaxed_in": "OFR2", "starting_structure": "a measured one from the Crystallography Open Database", "before_relaxation": {"space_group": "P4/mmm", "cell": {"a": 4.687, "c": 2.913}, "sites": [["Pt", "1a", 0, 0, 0], ["Hg", "2e", 0, 0.5, 0.5]]}}, "measured": ["Measured at an unlisted temperature: a = 4.687 Å and c = 2.913 Å (Monatshefte für Chemie 84, 211, 1953; COD 1523216). The relaxed volume is 2.7% larger."], "notes_on_the_results": {"notes": ["Relaxed PtHg₂: space group P4/mmm, 3 atoms in the primitive cell, 21.91 Å³ per atom, 15.07 g/cm³", "Neighbours: Pt has 8 Hg at 2.78 Å and 2 Pt at 2.93 Å. Hg has 4 Pt at 2.78 Å and 6 Hg (2 at 2.93 and 4 at 3.35 Å).", "Formation energy: −0.106 eV per atom, from fcc Pt (space group Fm-3m) and solid Hg (space group R-3m).", "Magnetism: no moments. No lower state came from starting with parallel spins.", "Band gap (OFR2): none, so it is a metal. The density of states at the Fermi level, averaged over about 0.1 eV, is 0.32 per eV per atom."]}, "run_times": {"this_calculation": ["VASP, OFR2 single point, 3 runs (3 atoms, light settings): from 40 s (72 k-points, spin-polarised) to 86 s (350 k-points, spin-polarised) on 4 vCPUs (AMD EPYC), summing to 2.8 min.", "The learned potential PET-OMat, finite-difference Hessian to precondition DFT's relaxation, 2 runs (3 atoms): 7 to 10 s each on 4 vCPUs.", "VASP, OFR2 relaxation (3 atoms, 300 k-points, 4 steps): 3.2 min on 4 vCPUs (AMD EPYC).", "VASP, OFR2 relaxation (3 atoms, 1,664 k-points, 3 steps): 2.1 min on 16 vCPUs (Intel Xeon).", "VASP, OFR2 single point with band energies (3 atoms, 648 k-points, bands at 165 k-points): 53 s on 16 vCPUs (Intel Xeon).", "Together these used 73 vCPU-minutes."]}}